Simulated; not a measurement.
{"formula": "CmTiO3", "space_group": "Pnma", "property": "relaxed structure and formation energy", "method": {"name": "r²SCAN+U (U = 1.4 eV on Ti)", "program": "dft", "known_error": "On oxides and halides with a U in our tests, it missed measured formation enthalpies by 0.03 eV per atom and volumes by 1% on average."}, "notes": ["DFT took every step of the relaxation. No distortion of lower symmetry was looked for, except any that an order of spins or orbitals brings, so the crystal may be unstable against one.", "The values with spin–orbit coupling rest on a further run, with no atom moved and the spins started along c. All the others leave it out. With Pa to Cm we haven't tested the coupling's effect on the formation energy against measurement, and it can differ much between functionals and between programs.", "The hull is built from a list of measured and predicted phases of these elements, in the same method. Most of those were relaxed by a learned potential and then loosely by DFT, which in a few left the potential's cell as it was.", "The energies of the metals with a U, and of O₂, F₂ and Cl₂, each have a shift that is fitted to measured formation enthalpies.", "The density takes Cm's mass number as 247.", "A label such as O1 counts that element's sites, in the structure's order.", "Our list of phases has no other structure of this formula, so none was compared.", "Nearly all the compounds of Cm from which the hull is built are copies of like elements' compounds, so a missing competing phase is likelier than usual.", "Curium has no stable isotope, so this crystal is radioactive.", "In our tests on oxides, the gap in r²SCAN with a U missed measured ones by 0.5 eV on average, and was about as often too wide as too narrow.", "r²SCAN+U can choose the wrong magnetic order, or give one to a crystal that really has none."], "caution": "Some of these results are doubtful; see the notes after them.", "structure": {"cell": {"a": 5.754, "b": 7.729, "c": 5.466}, "sites": [["Cm", "4c", 0.0705, 0.25, 0.4798], ["Ti", "4a", 0, 0, 0], ["O", "4c", 0.4743, 0.25, 0.6059], ["O", "8d", 0.1955, 0.5517, 0.6979]], "relaxed_in": "r²SCAN+U (U = 1.4 eV on Ti)", "before_relaxation": {"source": "a guess, made by putting other elements into another crystal's structure, with its cell estimated from like compounds, by learned potentials and a fit to DFT's volumes", "space_group": "Pnma", "cell": {"a": 5.652, "b": 7.779, "c": 5.462}, "sites": [["Cm", "4c", 0.0553, 0.25, 0.4883], ["Ti", "4a", 0, 0, 0], ["O", "4c", 0.4805, 0.25, 0.5881], ["O", "8d", 0.199, 0.5432, 0.6964]]}}, "values": {"formation_energy_eV_per_atom": -3.459, "energy_above_hull_meV_per_atom": 0, "band_gap_eV": 1.02, "gap_is_direct": false, "least_direct_gap_eV": 1.04, "density_g_per_cm3": 9.37, "volume_Å3_per_atom": 12.15, "magnetic_order": "ferrimagnetic", "kind_of_order_is_decided_in_this_method": true, "net_moment_μB_per_formula_unit": 6.0, "formation_energy_with_spin_orbit_eV_per_atom": -3.443, "band_gap_with_spin_orbit_eV": 1.03, "dimensions_of_bonding": 3, "is_polar": false, "nearest_neighbours_Å": {"Ti–O": 2.02, "Cm–O": 2.33}, "neighbours": {"Cm": "8 O at 2.33 to 2.72 Å [1 more O at 3.25 Å]", "Ti": "6 O (2 at 2.02, 2 at 2.04 and 2 at 2.10 Å) [TiO₆ octahedron]", "O1": "2 Ti at 2.02 Å (146° apart) and 2 Cm at 2.33 and 2.42 Å", "O2": "2 Ti at 2.04 and 2.10 Å (147° apart) and 3 Cm (1 at 2.37, 1 at 2.56 and 1 at 2.72 Å)"}, "shortest_distances_of_other_pairs_Å": {"Cm–Ti": 3.14, "Cm–Cm": 3.82, "Ti–Ti": 3.86}, "lowest_mixture_of_other_formulas": [{"formula": "Cm2TiO5", "space_group": "Pnma", "share_of_atoms": 0.8, "formation_energy_eV_per_atom": -3.57, "structure_is_by_analogy": true}, {"formula": "Ti2O3", "space_group": "Immm", "share_of_atoms": 0.167, "formation_energy_eV_per_atom": -3.146, "structure_is_from": "OQMD"}, {"formula": "Ti", "share_of_atoms": 0.033}], "energy_above_that_mixture_meV_per_atom": -79}, "notes_on_the_results": {"notes": ["Through its 8 O, Cm shares faces with 2 Ti, edges with 4 Cm and 4 Ti, and corners with 6 Cm and 2 Ti. Through its 6 O, Ti shares faces with 2 Cm, edges with 4 Cm, and corners with 2 Cm and 6 Ti (Ti–O–Ti 146 to 147°).", "The formation energy is relative to antiferromagnetic distorted double hcp Cm, Ti's fitted energy and O₂'s fitted energy.", "The relaxed crystal is itself among the listed phases, one built by analogy with a form of PuTiO₃.", "The lowest calculated mixture of competing phases rests on the fitted energy of Ti, with which that metal's compounds are usually off by 0.1 eV for each of its atoms, and seldom by over 0.3. Alloys and other metal-rich compounds of Ti are left out in r²SCAN+U, and one of them might lower the mixture.", "Occupations of the d shells' natural orbitals, out of 1 for each spin, with U = 1.4 eV on Ti: Ti, majority 0.90, 0.24, 0.22, 0.14, 0.12 and minority 0.22, 0.20, 0.11, 0.09 × 2.", "The electrons with a U may settle in several states, and this is the lowest that a search found in this cell.", "The band gap is indirect, from a point near k = (0.25, 0.17, 0.03) to Γ. Both edges of the gap belong to the minority spin. The least direct gap within one spin lies at Γ. Here k is in the reciprocal axes of the conventional cell."]}, "run_times": {"relaxation_and_ground_state": ["r²SCAN+U single point, 40 runs (spin-polarised): from 33 s to 2.5 min (both of those: 20 atoms, 24 k-points, light settings) on 4 vCPUs (Intel Xeon), summing to 53 min.", "r²SCAN+U single point, 4 runs (spin-polarised): from 36 s (40 atoms, 16 k-points, light settings) to 68 s (20 atoms, 160 k-points) on 16 vCPUs (Intel Xeon), summing to 3.4 min.", "r²SCAN+U search for the lowest filling of the orbitals, 2 runs (20 atoms, 18 k-points, spin-polarised, light settings): 30 s to 2.8 min each on 4 vCPUs (Intel Xeon).", "r²SCAN+U relaxation, 2 runs (20 atoms, spin-polarised): 73 s (36 k-points, 7 steps) and 6.3 min (90 k-points, 10 steps) on 16 vCPUs.", "r²SCAN+U single point with band energies, 3 runs (20 atoms, spin-polarised): from 42 s (24 k-points, bands at 20 k-points) to 87 s (160 k-points, bands at 71 k-points) on 16 vCPUs (Intel Xeon), summing to 3.1 min.", "r²SCAN+U+SOC single point with band energies (20 atoms, 24 k-points, bands at 20 k-points): 3.8 min on 16 vCPUs (Intel Xeon).", "Together these used 8.5 vCPU-hours."]}}